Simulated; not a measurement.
{"formula": "YbSnF6", "space_group": "R-3", "property": "relaxed structure and formation energy", "method": {"name": "r²SCAN", "program": "dft", "known_error": "On oxides and halides in our tests, it missed measured formation enthalpies by 0.07 eV per atom and volumes by 1% on average. Its competing phases and elements may have used any of our builds. Put on one zero, their energies agreed within 0.13 meV per atom in nine of ten, but about one magnetic run in fifty ended in another state."}, "notes": ["The values with spin–orbit coupling rest on a further run, with no atom moved and the spins started along c. All the others leave it out.", "The hull is built from a list of measured and predicted phases of these elements, in the same method. Most of those were relaxed by a learned potential and then loosely by DFT, which in a few left the potential's cell as it was.", "The formation energy is relative to fcc Yb, grey Sn and F₂ molecules.", "r²SCAN binds trivalent Yb too weakly, by about 0.6 eV for each Yb atom beyond its usual error, and divalent YbCl₂ by 0.4, in our tests against measurement.", "r²SCAN can give a metal moments that are too large, or that the real one lacks, and can choose the wrong order."], "caution": "Some of these results are doubtful; see the notes after them.", "values": {"formation_energy_eV_per_atom": -3.263, "energy_above_hull_meV_per_atom": 113, "cohesive_energy_eV_per_atom": 4.58, "band_gap_eV": 0.0, "states_at_fermi_level_per_eV_per_atom": 0.47, "unenhanced_sommerfeld_coefficient_mJ_per_K2_per_mol_of_atoms": 1.1, "density_g_per_cm3": 4.61, "volume_Å3_per_atom": 18.26, "magnetic_order": "antiferromagnetic", "kind_of_order_is_decided_in_this_method": false, "net_moment_μB_per_formula_unit": 0.0, "formation_energy_with_spin_orbit_eV_per_atom": -3.26, "band_gap_with_spin_orbit_eV": 0.0, "states_at_fermi_level_with_spin_orbit_per_eV_per_atom": 0.58, "dimensions_of_bonding": 3, "is_polar": false, "nearest_neighbours_Å": {"Sn–F": 2.02, "Yb–F": 2.24}, "neighbours": {"Yb": "6 F at 2.24 Å [YbF₆ octahedron]", "Sn": "6 F at 2.02 Å [SnF₆ octahedron]", "F": "1 Sn at 2.02 Å and 1 Yb at 2.24 Å"}, "lowest_mixture_of_other_formulas": [{"formula": "YbF3", "space_group": "Pnma", "share_of_atoms": 0.375, "formation_energy_eV_per_atom": -4.123, "structure_is_from": "the Materials Project"}, {"formula": "Sn3F8", "space_group": "P2_1/c", "share_of_atoms": 0.344, "formation_energy_eV_per_atom": -2.574, "structure_is_from": "the Materials Project"}, {"formula": "YbSnF7", "space_group": "P2_1/c", "share_of_atoms": 0.281, "formation_energy_eV_per_atom": -3.358, "structure_is_by_analogy": true}], "energy_above_that_mixture_meV_per_atom": 113}, "structure": {"cell": {"a": 5.862, "c": 14.728}, "sites": [["Yb", "3a", 0, 0, 0], ["Sn", "3b", 0, 0, 0.5], ["F", "18f", 0.0195, 0.4398, 0.2459]], "relaxed_in": "r²SCAN", "before_relaxation": {"source": "a guess, made by putting other elements into another crystal's structure, and relaxing or resizing it with learned potentials", "space_group": "R-3", "cell": {"a": 5.769, "c": 14.599}, "sites": [["Yb", "3a", 0, 0, 0], ["Sn", "3b", 0, 0, 0.5], ["F", "18f", 0.0186, 0.4183, 0.2462]]}}, "notes_on_the_results": {"notes": ["DFT reaches this structure both by itself and after a learned potential has taken the relaxation's first steps. No distortion of lower symmetry was looked for, except any that an order of spins or orbitals brings, so the crystal may be unstable against one.", "The states at the Fermi level are averaged over about 0.1 eV. Its bands overlap so little that this average may be what gives it most of them, so they and the Sommerfeld coefficient are only rough.", "Through its 6 F, Yb shares corners with 6 Sn. Through its 6 F, Sn shares corners with 6 Yb.", "Another structure of this formula, one built by analogy with a form of CaSnF₆, in space group Fm-3m, lies 1 meV per atom above the crystal, which counts as a tie, and its volume is about 6% larger.", "The magnetic order is undecided, since the lowest states are too close to rank with confidence.", "Any gap is under 0.05 eV, as the valence and conduction bands touch or nearly do. r²SCAN puts ytterbium's filled 4f states too high, which often closes a gap. In that functional the crystal's electrons nearly fill whole bands, so the real one may well be a semiconductor.", "Spin–orbit coupling takes its largest spin moment from 0.28 to 0.17 μB.", "Its moment on Yb probably comes from its 4f states lying too high, since divalent Yb has none."]}, "run_times": {"relaxation_and_ground_state": ["The learned potential PET-MAD, first guess at the structure, which DFT may not use (8 atoms): 15 s on 4 vCPUs (AMD EPYC).", "r²SCAN single point, 2 runs (spin-polarised): 27 s (8 atoms, 81 k-points) and 49 s (16 atoms, 64 k-points, light settings) on 4 vCPUs (Intel Xeon).", "r²SCAN relaxation (8 atoms, 7×7×7 k-mesh, spin-polarised, 22 steps): 5.8 min on 16 vCPUs (Intel Xeon).", "r²SCAN relaxation, 3 runs (8 atoms, spin-polarised): from 4 s (5×5×5 k-mesh, 4 steps) to 26 s (320 k-points, 9 steps) on 16 vCPUs, summing to 53 s.", "r²SCAN single point, 7 runs (8 atoms): from 5 s (5×5×5 k-mesh, light settings) to 27 s (98 k-points, spin-polarised, light settings) on 4 vCPUs (Intel Xeon), summing to 1.7 min.", "r²SCAN single point, 5 runs (spin-polarised): from 11 s (16 atoms, 64 k-points, light settings) to 79 s (16 atoms, 392 k-points) on 16 vCPUs (Intel Xeon), summing to 2.2 min.", "r²SCAN single point with band energies (16 atoms, 392 k-points, bands at 430 k-points, spin-polarised): 1.9 min on 16 vCPUs (Intel Xeon).", "r²SCAN single point with density of states (16 atoms, 75 k-points, 600-point k-mesh for the density of states, spin-polarised): 4.1 min on 16 vCPUs (AMD EPYC).", "r²SCAN+SOC single point with density of states (16 atoms, 75 k-points, 600-point k-mesh for the density of states): 21 min on 16 vCPUs (Intel Xeon).", "Together these used 9.9 vCPU-hours."]}}